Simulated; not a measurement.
{"formula": "RuBi4I2", "space_group": "I4/m", "property": "band gap", "method": {"name": "HSE06, without phonons or spin–orbit coupling, but for the values that name the coupling", "program": "dft"}, "notes": ["HSE06's band edges were sought on its k-mesh, at points where the ground state's bands lie at or near their edges, and where its own levels pointed to a narrower gap. So a place that symmetry doesn't fix is usually taken from those bands, and is only rough.", "The change that spin–orbit coupling makes to the gap is from HSE06 made self-consistent with it.", "Coordinates of k are in the reciprocal axes of the conventional cell."], "values": {"band_gap_eV": 1.08, "gap_type": "indirect, but nearly direct", "valence_top_at": "zone-boundary point k = (1, 0, 0)", "conduction_bottom_at": "Γ", "least_direct_gap_eV": 1.11, "least_direct_gap_at": "near k = (0.17, 0.17, 0)", "band_gap_with_spin_orbit_eV": 0.83, "gap_type_with_spin_orbit": "indirect", "least_direct_gap_with_spin_orbit_eV": 0.92}, "structure": {"cell": {"a": 11.89, "c": 6.785}, "sites": [["Ru", "4e", 0, 0, 0.2098], ["Bi", "8h", 0.0923, 0.177, 0], ["Bi", "8h", 0.3334, 0.4349, 0], ["I", "8h", 0.1066, 0.6446, 0]], "relaxed_in": "r²SCAN+rVV10", "starting_structure": "a calculated one from the Materials Project"}, "ground_state": {"method": "r²SCAN+rVV10", "program": "dft", "energy_above_hull_meV_per_atom": 0, "band_gap_eV": 0.65, "band_gap_with_spin_orbit_eV": 0.6, "magnetic_order": "none"}, "notes_on_the_results": {"notes": ["The coupling changes the ground state's gap, and its direct gaps on average, by so little that the bands are taken not to be inverted by it."], "on_the_method": {"known_error": "In our tests on 13 compounds of Ru, Rh or Os without moments, to which it gave under 2.3 eV, HSE06's gap was always wider than the measured one, by 0.35 eV on average."}}, "run_times": {"this_property": ["HSE06 single point with band energies, 2 runs (14 atoms, bands at 6 k-points): 53 s (3×3×3 k-mesh) and 71 s (45 k-points) on 16 vCPUs (AMD EPYC).", "HSE06 single point, 2 runs (14 atoms): 1.7 min (3×3×3 k-mesh) and 3.0 min (45 k-points) on 16 vCPUs (AMD EPYC).", "HSE06+SOC single point with band energies (14 atoms, 3×3×3 k-mesh, bands at 3 k-points): 9.4 min on 16 vCPUs (AMD EPYC).", "Together these used 4.3 vCPU-hours."]}}